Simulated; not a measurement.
{"formula": "MoS2", "space_group": "R3m", "property": "a dopant's or impurity's charge states, levels and formation energy", "of": {"defect": "interstitial C"}, "series": ["Guests between the atoms in MoS2 (R3m)", "C between the atoms in different crystals"], "results": {"r²SCAN+rVV10": {"method": {"name": "r²SCAN+rVV10 supercell at one k-point, searched from several starting structures in PBEsol, corrected for its size, and set against HSE06's band edges, with the energies of the states that are stable or nearly so from a larger supercell of 96 atoms at four k-points", "program": "VASP 6.6.1 for the supercells and the alignment of the band edges, and our DFT code for the host's permittivities, gap in HSE06 and competing phases, with our own scripts for the search, the relaxations and the size correction", "known_error": "As it's run here, against 10 measured levels of interstitials (all in Si or Ge), this method was 0.08 eV off on average, or 7% of the gap (18% at worst), where guessing mid-gap is 27% off. Any that it didn't find in the gap (2) count as at its edge. That passed our mark. The tests of the method as it's run here weren't blind: the calculation, and our rules for which values count, were refined after results on those cases had been seen, though nothing was fitted to them. Formation energies were checked only for 8 interstitial 3d metals in Si, and were 0.43 eV (16%) from measured ones on average, and mostly too low.", "formation_energies": "They are VASP's, all raised by 0.03 eV, which is our DFT code's difference from it on single points at a charge of −1, each with its own elements. That is because VASP's PAW files here are lighter."}, "values": {"host_band_gap_in_HSE06_eV": 1.43, "stable_charges": [0, -1, -2], "transition_levels": [{"charges": "0/-1", "above_valence_band_eV": 0.58, "below_conduction_band_eV": 0.85}, {"charges": "-1/-2", "above_valence_band_eV": 1.12, "below_conduction_band_eV": 0.3}], "formation_energy_with_fermi_level_at_valence_band_top_eV": {"+2": 4.58, "+1": 3.9, "0": 3.87, "-1": 4.45, "-2": 5.58}, "formation_energy_with_fermi_level_in_mid_gap_eV": 3.74, "growth_for_these_energies": {"favours_the_defect": "most", "chemical_potentials_from_elements_at_0_K_eV": {"C": 0.0}, "in_equilibrium_with": ["elemental C"]}, "unpaired_electrons": {"0": null, "-1": 1, "-2": 0}, "capture_of_a_carrier": {"check_of_the_relaxation_energy": {"method": "r²SCAN+rVV10 in VASP, on its own structures, corrected for each cell's size", "in_the_first_supercell_at_one_k_point_eV": 0.07, "in_96_atoms_with_four_k_points_eV": 0.06}, "charge_before": 0, "captures": "electron", "zero_phonon_line_eV": 0.85, "relaxation_energy_eV": 0.07, "mean_phonon_energy_meV": null, "huang_rhys_factor": null, "classical_barrier_to_nonradiative_capture_eV": null, "emission_peak_if_radiative_eV": 0.78, "emission_width_at_300_K_eV": 0.14}}, "bader_charges": {"method": "Bader's partition of r²SCAN+rVV10's density in our DFT code, on VASP's structures and spins, in units of e. They are usually much smaller than formal charges.", "by_the_cell's_charge": {"0": {"guest": -1.12, "nearest_neighbours": [{"element": "S", "count": 1, "mean_charge": 0.4, "in_the_perfect_crystal": -0.66}]}, "−1": {"guest": -1.07, "nearest_neighbours": [{"element": "S", "count": 1, "mean_charge": 0.16, "in_the_perfect_crystal": -0.66}]}, "−2": {"guest": -1.05, "nearest_neighbours": [{"element": "S", "count": 1, "mean_charge": -0.04, "in_the_perfect_crystal": -0.66}]}}}, "second_code": {"method": "Our DFT code repeated the stable states in r²SCAN+rVV10 as single points on VASP's structures and spins, with its own PAW files and its own energies of the elements. It then searched each for a lower electronic state, with the spin free and the atoms held. The structures, the band edges, any change in a larger supercell and any hydrogen-like estimate are taken from the first calculation, so those aren't checked.", "levels_above_valence_band": {"(0/−1)": {"VASP_eV": 0.58, "dft_eV": 0.58, "difference_as_percent_of_the_gap": -0.3}, "(−1/−2)": {"VASP_eV": 1.12, "dft_eV": 1.1, "difference_as_percent_of_the_gap": -2.0}}, "formation_energy_from_the_elements_in_mid_gap": {"VASP_eV": 3.71, "dft_eV": 3.74, "difference_as_percent": 0.8}, "search_by_charge": {"0": "It found no state more than 0.05 eV lower.", "−1": "It found no state more than 0.05 eV lower.", "−2": "It found no state more than 0.05 eV lower."}}, "g0w0": {"method": "Our DFT code ran G₀W₀ from r²SCAN, without spin–orbit coupling, on the host's own cell, with a k-mesh of 9×9×4, and on the defect's closed shells, with the supercell's 48 sites and one k-point. A closed shell's quasiparticle gives the level with the atoms held, and our own code corrects that for the cell's size, taking its charge as a point. It also adds the change that treating the layers as dielectric slabs makes to r²SCAN+rVV10's level in that cell. VASP's energy of the relaxation that follows is added where an electron leaves, and subtracted where one arrives. A level that takes several electrons at once is the mean of its steps. These levels weren't converged in the cell's size or checked against measurements, and a d or f level can depend strongly on the functional from which G₀W₀ starts.", "host's_gap_eV": 1.37, "levels": {"(−1/−2)": {"r²SCAN+rVV10's_level_as_percent_of_HSE06's_gap": 79, "G₀W₀'s_level_above_its_valence_band_eV": 1.19, "as_percent_of_its_gap": 87, "steps": [{"from_charge": -2, "to_charge": -1, "G₀W₀'s_level_with_the_atoms_held_eV": 1.14, "r²SCAN+rVV10's_relaxation_energy_eV": 0.06, "change_in_a_larger_supercell_eV": -0.01}]}}}}, "HSE06": {"method": {"name": "HSE06 supercell at one k-point, with the atoms relaxed from where r²SCAN+rVV10 left them after a search in PBEsol, and corrected for its size, with r²SCAN+rVV10's changes of energy in a larger supercell of 96 atoms at four k-points", "program": "Our DFT code, after the semilocal runs in VASP 6.6.1, with our own scripts for the search, the relaxations and the size correction", "known_error": "As it's run here, against 9 measured levels of interstitials (all in Si or Ge), this method was 0.13 eV off on average, or 12% of the gap (28% at worst), where guessing mid-gap is 26% off. Any that it didn't find in the gap (2) count as at its edge. That missed our pass mark, since it lacked over a fifth of the levels. It gave no value for 1 more. The tests of the method as it's run here weren't blind: the calculation, and our rules for which values count, were refined after results on those cases had been seen, though nothing was fitted to them."}, "values": {"host_band_gap_eV": 1.3, "stable_charges": [0, -1, -2], "transition_levels": [{"charges": "0/-1", "above_valence_band_eV": 0.56, "below_conduction_band_eV": 0.73}, {"charges": "-1/-2", "above_valence_band_eV": 1.08, "below_conduction_band_eV": 0.21}]}}, "DD-RSH-CAM": {"method": {"name": "DD-RSH-CAM supercell at one k-point, with the atoms relaxed from where r²SCAN+rVV10 left them after a search in PBEsol, and corrected for its size, with r²SCAN+rVV10's changes of energy in a larger supercell of 96 atoms at four k-points", "program": "Our DFT code, after the semilocal runs in VASP 6.6.1, with our own scripts for the search, the relaxations and the size correction", "known_error": "As it's run here, against 9 measured levels of interstitials (all in Si or Ge), this method was 0.23 eV off on average, or 20% of the gap (54% at worst), and mostly too high, where guessing mid-gap is 26% off. Any that it didn't find in the gap (2) count as at its edge. That missed our pass mark, since it lacked over a fifth of the levels. It gave no value for 1 more. The tests of the method as it's run here weren't blind: the calculation, and our rules for which values count, were refined after results on those cases had been seen, though nothing was fitted to them."}, "values": {"host_band_gap_eV": 1.32, "stable_charges": [0, -1, -2], "transition_levels": [{"charges": "0/-1", "above_valence_band_eV": 0.57, "below_conduction_band_eV": 0.75}, {"charges": "-1/-2", "above_valence_band_eV": 1.06, "below_conduction_band_eV": 0.26}]}}}, "agreement": "The functionals r²SCAN+rVV10, HSE06 and DD-RSH-CAM agree that this defect can turn negative (an acceptor level), and that it is stable at a charge of 0, −1 and −2. A level counts here however deep it is, and needn't dope the crystal. Of the levels that can be compared, (−1/−2) differs most: r²SCAN+rVV10, HSE06 and DD-RSH-CAM put it 78%, 83% and 80% of the way up their gaps, and differ by 5% of the gap. These results aren't independent: the hybrids start from r²SCAN+rVV10's structures and spins, or from each other's, and try no other charge, and r²SCAN+rVV10 takes HSE06's band edges. At a charge of 0 their spins differ, with a net moment of 2 μB in r²SCAN+rVV10, 0 μB in HSE06 and 0 μB in DD-RSH-CAM.", "formation_energy_from_the_elements_in_mid_gap": {"about": "The guest comes from its element at 0 K, and any atom that it replaces returns to its own, so no compound limits their chemical potentials. The Fermi level is in the middle of HSE06's gap, and each method has its own lowest charge there. The elements have r²SCAN's structures and magnetic orders in each method, but for weak moments and moves worth under 0.05 eV, and any change that r²SCAN found in a larger supercell is added in each. Unless it's noted otherwise, the r²SCAN and rev-vdW-DF2 values are VASP's, shifted by our DFT code's difference from it on single points in r²SCAN. The HSE06 value comes from the same code and supercells as its levels, with no dispersion forces. The rev-vdW-DF2 value comes from single points in VASP on r²SCAN's structures and spins, at each charge within 0.5 eV of the lowest in r²SCAN. HSE06's and rev-vdW-DF2's formation energies haven't been checked against measurements.", "r²SCAN+rVV10": {"program": "VASP, shifted towards our DFT code", "charge": -1, "energy_eV": 3.74}, "HSE06": {"program": "our DFT code", "charge": -1, "energy_eV": 4.01, "by_charge_with_fermi_level_at_valence_band_top_eV": {"0": 4.09, "−1": 4.66, "−2": 5.74}}, "rev-vdW-DF2": {"program": "VASP, shifted towards our DFT code", "charge": -1, "energy_eV": 3.55}, "agreement": {"on_the_sign": "they agree", "spread_eV": 0.46, "spread_as_percent_of_the_mean_size": 12}}, "explaining_quantities": {"about": "These are for the first supercell, and the charges that came out stable, except those whose energy is only an estimate. Each functional relaxes from the last one's structure, and stops once it's predicted to gain under 8 meV more (16 in r²SCAN, after its first step), so distances may be a few hundredths of an Å off its own minimum, or still the last one's. One k-point can split bonds that should be equal, by as much as 6% for a soft centre in a narrow gap, and so a splitting of that size doesn't show a real distortion. A guest's move off its site may be false too. Orbitals are Kohn–Sham ones at the supercell's one k-point, which misses the band edges, and count from that functional's own valence-band top with no correction for the cell's charge, so they aren't transition levels. The nearest atoms needn't all be bonded.", "host_band_edges_on_r²SCAN+rVV10's_structure_with_the_mean_potentials_aligned": {"r²SCAN+rVV10": {"valence_band_top_eV": 0.0, "conduction_band_bottom_eV": 1.03}, "HSE06": {"valence_band_top_eV": -0.29, "conduction_band_bottom_eV": 1.14}}, "host_static_permittivity_in_r²SCAN_principal_values": [5.9, 14.9, 14.9], "r²SCAN+rVV10": {"moments_and_shares": "within VASP's atomic spheres", "by_charge": {"0": {"is_settled": false, "nearest_atoms_Å": {"S": [1.63], "Mo": [2.13, 2.13, 2.14]}, "largest_move_of_a_host_atom_Å": 1.07, "the_cell's_moment_μB": 2, "moment_on_the_guest_μB": 0.04, "highest_filled_orbital": {"eV": -0.42, "percent_on_the_guest": 2}, "lowest_empty_orbital": {"eV": 0.22, "percent_on_the_guest": 3}}, "-1": {"nearest_atoms_Å": {"S": [1.66], "Mo": [2.11, 2.13, 2.14]}, "largest_move_of_a_host_atom_Å": 1.08, "the_cell's_moment_μB": 1, "moment_on_the_guest_μB": 0.0, "highest_filled_orbital": {"eV": 0.07, "percent_on_the_guest": 3}, "lowest_empty_orbital": {"eV": 0.53, "percent_on_the_guest": 2}}, "-2": {"nearest_atoms_Å": {"S": [1.68], "Mo": [2.13, 2.13, 2.13]}, "largest_move_of_a_host_atom_Å": 1.06, "the_cell's_moment_μB": 0, "highest_filled_orbital": {"eV": 0.33, "percent_on_the_guest": 2}, "lowest_empty_orbital": {"eV": 1.21, "percent_on_the_guest": 0}}}}, "HSE06": {"moments_and_shares": "Hirshfeld's and Voronoi's, in our DFT code", "by_charge": {"0": {"nearest_atoms_Å": {"S": [1.63], "Mo": [2.06, 2.07, 2.22]}, "largest_move_of_a_host_atom_Å": 1.07, "the_cell's_moment_μB": 0, "highest_filled_orbital": {"eV": -0.28, "percent_on_the_guest": 8}, "lowest_empty_orbital": {"eV": 1.26, "percent_on_the_guest": 5}}, "-1": {"no_atom_moved_in_this_functional": true, "nearest_atoms_Å": {"S": [1.64], "Mo": [2.12, 2.13, 2.14]}, "largest_move_of_a_host_atom_Å": 1.08, "the_cell's_moment_μB": 1, "moment_on_the_guest_μB": 0.03, "highest_filled_orbital": {"eV": -0.01, "percent_on_the_guest": 6}, "lowest_empty_orbital": {"eV": 0.99, "percent_on_the_guest": 5}}, "-2": {"no_atom_moved_in_this_functional": true, "nearest_atoms_Å": {"S": [1.66], "Mo": [2.13, 2.13, 2.13]}, "largest_move_of_a_host_atom_Å": 1.06, "the_cell's_moment_μB": 0, "highest_filled_orbital": {"eV": 0.33, "percent_on_the_guest": 5}, "lowest_empty_orbital": {"eV": 1.53, "percent_on_the_guest": 0}}}}, "DD-RSH-CAM": {"moments_and_shares": "Hirshfeld's and Voronoi's, in our DFT code", "by_charge": {"0": {"nearest_atoms_Å": {"S": [1.63], "Mo": [2.06, 2.07, 2.22]}, "largest_move_of_a_host_atom_Å": 1.07, "the_cell's_moment_μB": 0, "highest_filled_orbital": {"eV": -0.23, "percent_on_the_guest": 8}, "lowest_empty_orbital": {"eV": 1.27, "percent_on_the_guest": 6}}, "-1": {"no_atom_moved_in_this_functional": true, "nearest_atoms_Å": {"S": [1.64], "Mo": [2.12, 2.13, 2.14]}, "largest_move_of_a_host_atom_Å": 1.08, "the_cell's_moment_μB": 1, "moment_on_the_guest_μB": 0.03, "highest_filled_orbital": {"eV": 0.04, "percent_on_the_guest": 6}, "lowest_empty_orbital": {"eV": 0.96, "percent_on_the_guest": 5}}, "-2": {"no_atom_moved_in_this_functional": true, "nearest_atoms_Å": {"S": [1.66], "Mo": [2.13, 2.13, 2.13]}, "largest_move_of_a_host_atom_Å": 1.06, "the_cell's_moment_μB": 0, "highest_filled_orbital": {"eV": 0.33, "percent_on_the_guest": 5}, "lowest_empty_orbital": {"eV": 1.54, "percent_on_the_guest": 0}}}}}, "structure": {"host": {"relaxed_in": "r²SCAN+rVV10", "relaxed_by": "our DFT code", "cell": {"a": 3.175, "c": 18.585}, "sites": [["Mo", "3a", 0, 0, 0], ["S", "3a", 0, 0, 0.2497], ["S", "3a", 0, 0, 0.417]], "starting_structure": "a measured one from the Crystallography Open Database"}, "defect_in_r²SCAN+rVV10": {"supercell_vectors_Å": [[6.351, -3.667, -6.195], [0.0, 7.333, -6.195], [6.351, 3.667, 6.195]], "the_16_nearest_atoms_from_the_guest_by_charge_Å": {"0, not settled": [["S", -0.01, -0.03, -1.63], ["Mo", 1.57, 0.9, 1.11], ["Mo", -1.58, 0.9, 1.11], ["Mo", 0.0, -1.83, 1.11], ["S", 0.0, -0.01, 2.71], ["S", 1.55, 2.69, -0.52], ["S", -1.56, 2.69, -0.52], ["S", 3.11, -0.01, -0.52], ["S", -3.11, -0.01, -0.52], ["S", 1.56, -2.71, -0.52], ["S", -1.56, -2.71, -0.52], ["Mo", 0.0, 3.66, 1.02], ["Mo", 3.17, -1.84, 1.03], ["Mo", -3.17, -1.84, 1.03], ["S", 1.6, 2.78, 2.59], ["S", -1.6, 2.78, 2.59]], "-1": [["S", -0.02, -0.08, -1.66], ["Mo", 0.01, -1.77, 1.16], ["Mo", -1.55, 0.97, 1.1], ["Mo", 1.56, 0.96, 1.09], ["S", 0.01, 0.07, 2.72], ["S", -1.52, -2.61, -0.51], ["S", 1.54, -2.61, -0.51], ["S", -3.09, 0.06, -0.53], ["S", 3.11, 0.06, -0.54], ["S", -1.54, 2.73, -0.55], ["S", 1.55, 2.74, -0.55], ["Mo", -3.17, -1.77, 1.02], ["Mo", 3.18, -1.77, 1.01], ["Mo", 0.01, 3.72, 0.99], ["S", -1.63, -2.74, 2.6], ["S", -3.21, 0.06, 2.58]], "-2": [["S", 0.06, 0.02, -1.68], ["Mo", 1.55, 0.9, 1.14], ["Mo", -0.01, -1.81, 1.12], ["Mo", -1.58, 0.9, 1.12], ["S", -0.02, -0.01, 2.73], ["S", 3.05, 0.01, -0.53], ["S", 1.53, 2.64, -0.54], ["S", 1.51, -2.66, -0.55], ["S", -1.55, 2.64, -0.55], ["S", -3.07, 0.0, -0.55], ["S", -1.54, -2.67, -0.55], ["Mo", 3.16, -1.84, 0.99], ["Mo", -0.01, 3.66, 0.99], ["Mo", -3.18, -1.84, 0.98], ["S", -1.62, 2.8, 2.56], ["S", 3.23, -0.02, 2.58]]}}}, "notes": {"on all the methods": ["Charges from +4 to −2 were calculated, in a supercell of 48 atoms whose images lie 9.6 Å apart. There, at one mean-value k-point, away from Γ, VASP relaxed 112 defect structures with PBEsol, and then, with r²SCAN+rVV10, the best at each charge that the defect held. A relaxation stops, often at its first step in the second functional, once it is predicted to gain under 4 meV more in the first or 8 meV in the second (16 after its first step), and that gain is counted. One that runs out of steps may have up to 50 meV left. The size correction (after Kumagai and Oba) uses a static permittivity of 5.9 to 14.9 by axis. That correction takes the crystal as uniform, and served for the search's comparisons of sites, structures and spins in PBEsol and r²SCAN+rVV10, and for relaxation energies. For the formation energies and levels it was then replaced, in each functional and supercell, by a like correction for a Gaussian charge in a stack of dielectric slabs, one for each layer, with 0.7 Å of vacuum between them and the same overall permittivities. That includes a dipole across the nearest gap between layers, whose size was matched to the far atoms' potentials. None of the tests against measurements used the slabs. Of the structures in PBEsol, 48 began from random places, at charges of +1, 0, −1 and −2. Where PBEsol left other forms near the best there, the lowest few were relaxed in r²SCAN+rVV10 too. Last, six in PBEsol began from the best structure of a nearby charge. That stage found no clearly lower state that is counted.", "Only its likeliest places and some random ones were calculated, so a lower one may have been missed.", "A guest that takes a host atom's site, and leaves that atom between the others, can count as this defect too, but the search often misses such forms. The values aren't compared with those of the two as separate defects, which may cost less.", "Only the nearest neighbours are listed, so longer bonds may be left out.", "Every value leaves out spin–orbit coupling, which in r²SCAN+rVV10 narrows the host's gap by 0.03 eV (3%).", "The host was relaxed with its symmetry kept. On a coarser k-mesh that both codes took, VASP's gap with the supercell's PAW files differs from our DFT code's in HSE06 by +0.014 eV (+1.0%), and in DD-RSH-CAM by +0.005 eV (+0.4%).", "DD-RSH-CAM's share of exact exchange comes from the electronic permittivity in r²SCAN, and wasn't made self-consistent. Fitted to the screening in the random-phase approximation on r²SCAN's bands, its inverse range is 1.39 Å⁻¹.", "The search can still miss a lower structure. In 91 settled defects of a random sample, twelve further random starting structures at each charge that they held lowered the least energy at some Fermi level by over 0.1 eV in 11, in r²SCAN's first supercell. The median of those falls was 0.4 eV (17% of the gap), and the largest 1.9 eV. Counting unstable charges too, 27 of 424 states fell by over 0.1 eV. This record's values include no such further random structures.", "To scale any error here, 0.1 eV is 7% of this crystal's gap in HSE06. The tests and other runs of ours that the methods' notes cite mostly used earlier builds of the programs."], "on r²SCAN+rVV10": ["Aligned by the mean electrostatic potential, HSE06's valence-band top lies 0.29 eV below r²SCAN+rVV10's, and its conduction-band bottom 0.11 eV above r²SCAN+rVV10's, whose gap is 1.03 eV with the supercell's settings. Unless it is said below, a deep level stays put while those edges move, so its depth changes by that edge's shift.", "With r²SCAN+rVV10, VASP also relaxed the states that are stable or nearly so in a larger supercell, of 96 atoms whose images lie 12.7 Å apart, and corrected them likewise. That changed their energies by −0.04 eV at +1, −0.02 eV at 0, −0.03 eV at −1 and −0.04 eV at −2. In that cell they and the perfect crystal were last relaxed with four k-points in place of one, which by itself changed their energies by up to 0.02 eV. The results include those changes, while the structures and the relaxation that follows a capture are the first cell's. Any other charge takes the change of the nearest one that was repeated. Counting from the valence-band top, the first cell alone gave (0/−1) at 0.59 eV; (−1/−2) at 1.14 eV.", "No positive state was found to be stable in the gap (though the crossing (+1/0) lies only 0.03 eV inside the valence band).", "At a charge of 0, with two unpaired electrons and 46% of the atoms' spin on one S and one Mo, it has 1 S at 1.63 Å, and one S atom has moved 1.1 Å away from it. At a charge of −1, with one unpaired electron and 70% of the atoms' spin on one S and two Mo, it has 1 S at 1.66 Å, and one S atom has moved 1.1 Å away from it. At a charge of −2, it has 1 S at 1.68 Å, and one S atom has moved 1.1 Å away from it.", "At a charge of +2 it or the atoms near it can rearrange, but the best such structure that was found misses being stable by 0.70 eV where it comes nearest: it has 1 S at 1.60 Å and 1 Mo at 1.90 Å, and one S atom has moved 0.8 Å away from it.", "At a charge of 0 the defect can capture an electron from the conduction-band bottom, which frees 0.85 eV. The atoms then move, by 1.4 amu^½ Å in mass-weighted distance, and give 0.07 eV to phonons, so the emission peaks at 0.78 eV. They relax too little within the cell for the phonons' energy to be told from noise, but by a classical estimate the band is 0.14 eV wide at half its height at 300 K. As it came, that energy is 31 meV, for a Huang–Rhys factor of 2.1, which is only for information. The two states' parabolas cross 2.3 eV up, which is the classical barrier to capture without light. Any error in HSE06's gap passes into these energies. With so little relaxation the barrier can't be told from noise either. In our tests of an earlier version of this method in GaN, emission peaks were 0.15 to 0.9 eV too low, or 4 to 26% of its gap.", "Each layer's mean position in its plane was held, since in a supercell one defect can make whole layers slide, as it couldn't in a large crystal. The spin isn't settled, since in the first supercell, with no unpaired electrons the charge of 0 lies only about 0.06 eV higher than with two.", "With the Fermi level at the valence-band top, the formation energy is 7.40 eV at a charge of +4 and 6.41 eV at +3. By these runs those charges are never stable, and in a larger cell the defect may not keep them.", "The chemical potentials rest on energies at 0 K in r²SCAN+rVV10, by our DFT code, of the elements, the host and any competing phases, each relaxed within its symmetry and searched for lower magnetic states in small cells. Those phases were picked from lists of known and predicted crystals by earlier calculations and learned potentials' estimates, so one may have been missed. Unmeasured cells that seem to be only the host with a little of the guest weren't counted."], "on HSE06": ["Our DFT code then relaxed the perfect cell and eight of the defect's structures in HSE06, on the same lattice but without dispersion forces. The perfect cell's atoms moved by up to 0.02 Å, which gained 0.12 eV, and the defect's structures were given the same moves beforehand. The valence-band top and the gap of 1.30 eV are HSE06's by our DFT code for the crystal's own cell, whose atoms were relaxed likewise, but on a k-mesh and with its symmetry kept. That narrowed the gap by 0.13 eV.", "At each structure's end our DFT code searched for a lower electronic state, with the net spin free. The atoms were held in that search, so it can miss a state that is lower only once they have moved. For the states that count it found none more than 0.03 eV lower.", "With r²SCAN+rVV10, VASP also relaxed the states that are stable or nearly so in a larger supercell, of 96 atoms whose images lie 12.7 Å apart, and corrected them likewise. That changed their energies by −0.04 eV at +1, −0.02 eV at 0, −0.03 eV at −1 and −0.04 eV at −2. In that cell they and the perfect crystal were last relaxed with four k-points in place of one, which by itself changed their energies by up to 0.02 eV. HSE06 wasn't run in that cell, and its energies at those charges are given the same changes. Any other charge takes the change of the nearest one that was repeated.", "As the Fermi level rises through the gap, the defect's charge goes from 0 to −1, then −2. (0/−1) lies 0.56 eV above the valence-band top and 0.73 eV below the conduction-band bottom. (−1/−2) lies 1.08 eV above the valence-band top and 0.21 eV below the conduction-band bottom. No positive state was found to be stable in the gap (though the crossing (+1/0) lies only 0.14 eV inside the valence band).", "Counting from the valence-band top, the study from r²SCAN+rVV10's energies, in HSE06's gap of 1.43 eV on r²SCAN's structure, has (0/−1) at 0.58 eV; (−1/−2) at 1.13 eV.", "At a charge of 0, it has 1 S at 1.63 Å, and one S atom has moved 1.1 Å away from it. At a charge of −1, with one unpaired electron and 56% of the atoms' spin on one S and one Mo, it has 1 S at 1.64 Å, and one S atom has moved 1.1 Å away from it. At a charge of −2, it has 1 S at 1.66 Å, and one S atom has moved 1.1 Å away from it.", "The defect's own relaxation in HSE06 gained 0.01 eV at +4, 0.01 eV at +3, 0.01 eV at +2, 0.00 eV at +1, 0.00 eV at 0, 0.00 eV at −1 and 0.00 eV at −2.", "At a charge of 0 the defect can capture an electron from the conduction-band bottom, which frees 0.73 eV. Its luminescence isn't settled, since in one parabola the forces would account for under half of the relaxation within the cell (as where a bond forms or breaks, or more rarely where one k-point sets the two states' unlike orientations apart in energy). The atoms then move, by 4.9 amu^½ Å in mass-weighted distance. Any error in HSE06's gap passes into these energies.", "Each layer's mean position in its plane was held, since in a supercell one defect can make whole layers slide, as it couldn't in a large crystal. That near the conduction-band bottom, and at so high a charge, (−1/−2) may not lie in the gap at all, given the error of the correction for the cell's size.", "The search can miss holes that are trapped on separate anions, and the hybrid was given a further start for them only where its notes say so, on one choice of atoms. So a state with several holes may lie lower than any here, by some tenths of an eV or more, which would move or add levels on the valence band's side."], "on DD-RSH-CAM": ["Our DFT code then relaxed the perfect cell and eight of the defect's structures in DD-RSH-CAM, on the same lattice but without dispersion forces. The perfect cell's atoms moved by up to 0.02 Å, which gained 0.13 eV, and the defect's structures were given the same moves beforehand. The valence-band top and the gap of 1.32 eV are DD-RSH-CAM's by our DFT code for the crystal's own cell, whose atoms were relaxed likewise, but on a k-mesh and with its symmetry kept. That narrowed the gap by 0.13 eV. DD-RSH-CAM's share of exact exchange falls from 100% at short range to 8% at long range, which is the inverse of the crystal's electronic permittivity, and is half way between at 0.3 Å. Where a band edge is made of d levels whose shell isn't full, DD-RSH-CAM's gap can be far too wide: by 1 to 3 eV in the monoxides from MnO to NiO (Liu et al., 2020, J. Phys.: Condens. Matter 32, 015502). In our tests it is 0.7 eV too wide in TiO₂, whose shell is empty, and in LiCoO₂, whose cobalt has no moment, it is 6.5 eV where HSE06 gives 4.2.", "At each structure's end our DFT code searched for a lower electronic state, with the net spin free. The atoms were held in that search, so it can miss a state that is lower only once they have moved. For the states that count it found none more than 0.03 eV lower.", "With r²SCAN+rVV10, VASP also relaxed the states that are stable or nearly so in a larger supercell, of 96 atoms whose images lie 12.7 Å apart, and corrected them likewise. That changed their energies by −0.04 eV at +1, −0.02 eV at 0, −0.03 eV at −1 and −0.04 eV at −2. In that cell they and the perfect crystal were last relaxed with four k-points in place of one, which by itself changed their energies by up to 0.02 eV. DD-RSH-CAM wasn't run in that cell, and its energies at those charges are given the same changes. Any other charge takes the change of the nearest one that was repeated.", "As the Fermi level rises through the gap, the defect's charge goes from 0 to −1, then −2. (0/−1) lies 0.57 eV above the valence-band top and 0.75 eV below the conduction-band bottom. (−1/−2) lies 1.06 eV above the valence-band top and 0.26 eV below the conduction-band bottom. No positive state was found to be stable in the gap (though the crossing (+1/0) lies only 0.10 eV inside the valence band).", "Counting from the valence-band top, the study from r²SCAN+rVV10's energies, in HSE06's gap of 1.4 eV, has (0/−1) at 0.58 eV; (−1/−2) at 1.13 eV. That puts (0/−1) 0.85 eV and (−1/−2) 0.30 eV below HSE06's conduction-band bottom.", "At a charge of 0, it has 1 S at 1.63 Å, and one S atom has moved 1.1 Å away from it. At a charge of −1, with one unpaired electron and 55% of the atoms' spin on one S and one Mo, it has 1 S at 1.64 Å, and one S atom has moved 1.1 Å away from it. At a charge of −2, it has 1 S at 1.66 Å, and one S atom has moved 1.1 Å away from it.", "At a charge of +2 it can rearrange, but the best such structure that was found misses being stable by 0.79 eV where it comes nearest: it has 1 S at 1.58 Å and 1 Mo at 1.89 Å, and one S atom has moved 0.8 Å away from it.", "The defect's own relaxation in DD-RSH-CAM gained 0.01 eV at +4, 0.01 eV at +3, 0.01 eV at +2, 0.00 eV at +1, 0.00 eV at 0, 0.00 eV at −1 and 0.00 eV at −2.", "At a charge of 0 the defect can capture an electron from the conduction-band bottom, which frees 0.75 eV. Its luminescence isn't settled, since in one parabola the forces would account for under half of the relaxation within the cell (as where a bond forms or breaks, or more rarely where one k-point sets the two states' unlike orientations apart in energy). The atoms then move, by 4.9 amu^½ Å in mass-weighted distance. Any error in DD-RSH-CAM's gap passes into these energies.", "Each layer's mean position in its plane was held, since in a supercell one defect can make whole layers slide, as it couldn't in a large crystal. That near the conduction-band bottom, and at so high a charge, (−1/−2) may not lie in the gap at all, given the error of the correction for the cell's size.", "The search can miss holes that are trapped on separate anions, and the hybrid was given a further start for them only where its notes say so, on one choice of atoms. So a state with several holes may lie lower than any here, by some tenths of an eV or more, which would move or add levels on the valence band's side."]}, "run_times": ["HSE06 single point, with a search for lower states, in our DFT code, 2 runs (48 to 49 atoms): 719 to 896 s each on 8 vCPUs (Intel Xeon).", "HSE06 relaxation, with a search for lower states, in our DFT code, 10 runs (48 to 49 atoms): 261 to 2,198 s each on 8 vCPUs (AMD EPYC, Intel Xeon).", "HSE06 band edges of the host in our DFT code, 2 runs (3 atoms): 21 to 24 s each on 16 vCPUs (Intel Xeon).", "HSE06 relaxation of the host's own cell in our DFT code (3 atoms): 12 s on 8 vCPUs (AMD EPYC).", "DD-RSH-CAM single point, with a search for lower states, in our DFT code, 2 runs (48 to 49 atoms): 391 to 2,020 s each on 8 vCPUs (AMD EPYC, Intel Xeon).", "DD-RSH-CAM relaxation, with a search for lower states, in our DFT code, 10 runs (48 to 49 atoms): 122 to 2,173 s each on 8 vCPUs (AMD EPYC, Intel Xeon).", "DD-RSH-CAM band edges of the host in our DFT code, 2 runs (3 atoms): 17 to 25 s each on 16 vCPUs (AMD EPYC, Intel Xeon).", "DD-RSH-CAM relaxation of the host's own cell in our DFT code (3 atoms): 15 s on 8 vCPUs (Intel Xeon).", "HSE06 single point of a reference in our DFT code (4 atoms): 16 s on 8 vCPUs (AMD EPYC).", "r²SCAN+rVV10 single point, with a search for lower states, in our DFT code, 4 runs (48 to 49 atoms): 67 to 108 s each on 8 vCPUs (AMD EPYC, Intel Xeon).", "r²SCAN+rVV10 single point of a reference in our DFT code (4 atoms): 10 s on 8 vCPUs (Intel Xeon).", "G₀W₀ of the host in our DFT code (3 atoms): 116 s on 16 vCPUs (Intel Xeon).", "G₀W₀ of a doped supercell in our DFT code (49 atoms): 55 s on 16 vCPUs (Intel Xeon)."]}